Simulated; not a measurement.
{"formula": "SrCdOS", "space_group": "P6_3mc", "property": "lattice thermal conductivity", "of": {"temperature_K": 300}, "method": {"name": "the phonons' Boltzmann equation with three-phonon, four-phonon and isotope scattering, and wave-like tunnelling between branches, on forces from r²SCAN", "program": "The DFT code, phono3py 4.13 and FourPhonon 1.3, with our own scripts for the force constants", "known_error": "In our test of r²SCAN near 300 K on 44 crystals that are bonded in three dimensions, it lay typically 13% above single crystals' measured values and 50% above polycrystals', and one in ten was off by a factor of 2."}, "notes": ["The crystal is taken as perfectly ordered, and any mixing of its elements on one kind of site, as in a solid solution, would usually lower the conductivity, and greatly if their masses differ widely.", "The conductivity is a mean over directions, for the perfect lattice as it is at 0 K, whether or not that survives to this temperature.", "The force constants were fitted to the forces in 108 randomly displaced supercells, with Born charges found by perturbation theory with r²SCAN.", "The strongest bonds set the cubic forces' share, which says little of a loosely held atom.", "The carriers' medians are weighted by the heat that each mode carries, and that of the free path needn't be the product of the other two. These medians follow whichever modes still carry the heat, so more scattering can raise them.", "Branches are counted from the lowest at each wavevector.", "The phonons' mesh has 1,445 wavevectors, and a listed mode's share of the heat is that of all its equivalent wavevectors together. The modes nearest Γ also stand for the longer waves that the mesh misses, so their shares, and those of the lowest frequencies, depend on the mesh.", "Tunnelling between branches is in the conductivity, and is left out of the shares of the heat and of the medians.", "The grains' walls are taken to scatter every phonon. The values by axis within one grain include tunnelling.", "Wavevectors q are in the reciprocal axes of the conventional cell.", "The remaining notes are on the crystal's structure and ground state.", "The gap of an oxide of Zn, Cd, In or tetravalent Sn in r²SCAN is often half the real one."], "caution": "Some of these results are doubtful; see the notes after them.", "values": {"conductivity_W_per_m_K": 4.7, "conductivity_by_axis_W_per_m_K": {"a": 5.0, "b": 5.0, "c": 4.1}, "isotopically_pure_conductivity_W_per_m_K": 4.8, "conductivity_in_100_nm_grains_W_per_m_K": 3.2, "conductivity_by_axis_within_one_100_nm_grain_W_per_m_K": {"a": 3.7, "b": 3.7, "c": 2.3}, "frequency_below_which_heat_is_carried_in_100_nm_grains_cm-1": {"50%": 72, "90%": 177}, "percent_of_heat_by_the_lowest_three_branches_in_100_nm_grains": 39, "lattice_thermal_diffusivity_mm2_per_s": 2.7, "isochoric_heat_capacity_MJ_per_m3_K": 1.73, "heat_carriers": {"median_free_path_nm": 23, "median_speed_km_per_s": 2.3, "median_lifetime_ps": 10, "percent_of_heat_capacity_that_carries_half_the_heat": 2.1}, "frequency_below_which_heat_is_carried_cm-1": {"50%": 51, "90%": 144}, "percent_of_heat_by_frequency_cm-1": {"0 to 50": 48, "50 to 100": 29, "100 to 150": 13, "150 to 200": 3, "200 to 250": 1, "250 to 300": 1, "over 300": 5}, "percent_of_heat_by_branch": {"1": 21, "2": 16, "3": 16, "4": 4, "5": 8, "6": 3, "7 to 24": 32}, "modes_that_carry_the_most_heat": [{"branch": 1, "at": "q = (1/17, 0, 1/5)", "equivalent_wavevectors": 12, "frequency_cm-1": 16, "speed_km_per_s": 2.3, "lifetime_ps": 150, "percent_of_heat": 5.3}, {"branch": 3, "at": "q = (1/17, 0, 0)", "equivalent_wavevectors": 6, "frequency_cm-1": 26, "speed_km_per_s": 4.5, "lifetime_ps": 52, "percent_of_heat": 4.0}, {"branch": 1, "at": "q = (1/17, 0, 0)", "equivalent_wavevectors": 6, "frequency_cm-1": 13, "speed_km_per_s": 2.3, "lifetime_ps": 180, "percent_of_heat": 3.6}, {"branch": 3, "at": "q = (1/17, 0, 1/5)", "equivalent_wavevectors": 12, "frequency_cm-1": 35, "speed_km_per_s": 4.5, "lifetime_ps": 26, "percent_of_heat": 3.5}, {"branch": 3, "at": "q = (0, 0, 1/5)", "equivalent_wavevectors": 2, "frequency_cm-1": 23, "speed_km_per_s": 4.2, "lifetime_ps": 120, "percent_of_heat": 3.0}, {"branch": 2, "at": "q = (1/17, 0, 1/5)", "equivalent_wavevectors": 12, "frequency_cm-1": 18, "speed_km_per_s": 2.3, "lifetime_ps": 66, "percent_of_heat": 2.3}, {"branch": 2, "at": "q = (1/17, 0, 0)", "equivalent_wavevectors": 6, "frequency_cm-1": 14, "speed_km_per_s": 2.5, "lifetime_ps": 83, "percent_of_heat": 2.0}, {"branch": 5, "at": "q = (1/17, 0, 2/5)", "equivalent_wavevectors": 12, "frequency_cm-1": 51, "speed_km_per_s": 3.9, "lifetime_ps": 20, "percent_of_heat": 1.6}], "heat_capacity_weighted_anharmonic_linewidth_percent_of_frequency": 2.5, "cubic_forces_at_classical_thermal_displacements_percent_of_harmonic": 23, "four_phonon_percent_of_heat_carrying_phonons_scattering": 10, "tunnelling_percent_of_conductivity": 2}, "structure": {"cell": {"a": 4.03, "c": 12.288}, "sites": [["Sr", "2b", "1/3", "2/3", 0], ["Cd", "2a", 0, 0, 0.2336], ["O", "2a", 0, 0, 0.0612], ["S", "2b", "1/3", "2/3", 0.3217]], "relaxed_in": "r²SCAN", "starting_structure": "a calculated one from the Open Quantum Materials Database"}, "ground_state": {"method": "r²SCAN", "program": "dft", "energy_above_hull_meV_per_atom": 0, "magnetic_order": "none"}, "notes_on_the_results": {"notes": ["The conductivity would be 12% higher without four-phonon scattering, and 2% lower in the relaxation-time approximation.", "Our own correction for the longest sound waves, which phono3py's mesh samples poorly, gives 10% of the conductivity.", "By the fitted force constants, the lowest optical mode at Γ is 51 cm⁻¹, moving the atoms mostly perpendicular to c, with 82% of its kinetic energy on Cd and 15% on S; and the lowest mode of the waves that double the cell, at A, is 31 cm⁻¹, moving the atoms mostly perpendicular to c, with 51% of its kinetic energy on Cd, 32% on Sr and 12% on S. Under 40 cm⁻¹ the fit can be off by tens of cm⁻¹, and can hide a weak instability. A mode can be low because its atoms are heavy, so these shares needn't show which atom is held most loosely.", "A separate calculation of its harmonic spectrum, by frozen waves, found no imaginary mode at its own wavevectors."]}, "run_times": {"this_property": ["Drawing of randomly displaced supercells: 1 s on 4 vCPUs (AMD EPYC).", "r²SCAN single point, 110 runs: from 6 s (24 atoms, 4 k-points) to 32 s (40 atoms, 4 k-points) on 4 vCPUs, summing to 32 min.", "r²SCAN single point, 2 runs (40 atoms, 10 k-points): 13 to 14 s each on 16 vCPUs (Intel Xeon).", "r²SCAN DFPT permittivity and Born charges with their ground state (8 atoms, 147 k-points, further k-points of its own for the field's response): 28 s on 16 vCPUs (Intel Xeon).", "phono3py and FourPhonon, phonon Boltzmann transport with three-phonon scattering and randomly sampled four-phonon processes, after a fit of force constants to given forces (8 atoms, 1,445 three-phonon q-points): 2.4 min on 16 vCPUs (AMD EPYC).", "Together these used 3.0 vCPU-hours."]}}